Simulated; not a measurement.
{"series": "A molecule breaks one of a surface atom's bonds (the etchant: H₂O; the proton's relay: H₂O; the surface: Si₀.₅Ge₀.₅(100)-(2×1), with one H on each dimer atom; the site: 6; the atom's end groups at first: (OH); the kind of bond: one to the solid; the earlier steps' gas: H₂O)", "what_changes": "the number of earlier steps on that atom, and where an atom has unlike bonds the one that breaks", "about": "These values are gathered from the members' own records, and the series may have further members that aren't given here. A pair of members is compared in the methods that have both. The methods disagree on it if two put it in opposite orders, each by more than any stated margin, and it's otherwise too close to tell if one is within that margin. Signs are counted likewise. A percentage is null where the mean size is within the margin. Agreement between methods doesn't show that they're right.", "quantities": [{"quantity": "the barrier from the lowest earlier minimum on the surface to the saddle, in eV", "methods_and_checks": ["Plane-wave PAW DFT on slabs in VASP 6.6.1, with no zero-point terms. A learned potential proposed the structures, r²SCAN+rVV10 converged them, and any other method is a single point on those. Where 17 saddles from the same search were set against experiments, mostly for small molecules on silicon and metals, r²SCAN+rVV10's energy from the gas was off by 0.38 eV on average (70% of their mean size), and too low in 16. Against seven measured activation energies of eliminations from silanes, halodisilanes and germanes in the gas, r²SCAN+rVV10 with zero-point terms was off by 0.18 eV on average (8%), and missed our mark on the changes between like reactions (0.28 eV off, or about 100% of their mean size). On those molecules ωB97M-V (7%) and CCSD(T) (5%) met our marks. The highest step of one atom's removal didn't predict the measured activation energies of eight whole etches of Si and SiO₂, and missed our mark. Three of those, all by halogens or their atoms, had a stage for which no path to a stable product was found, and the other five were off by 0.8 eV on average (about 80%). These checks, and any counts of repeated searches, are from calculations in our DFT code, another code. The quickest 26 of 28 steps that were searched afresh in both codes had the same sort of outcome, though in one a search found only a part of the path. Their r²SCAN+rVV10 barriers and other energies differed by a mean 0.018 eV (under 2%), and by at most 0.05 eV but for two reaction energies (0.13 and 0.28 eV), whose searches probably found different products. The other 2 weren't compared. RPBE has no dispersion term, so can put a state that dispersion binds, as it does a large adsorbed molecule, far too high. The methods' agreement is therefore also counted without it. A value “on a cluster” is a hybrid's on the slab, corrected to the named method on a cluster that is cut from it, and so isn't independent of that hybrid's."], "members": [{"member": "0, (*GeH)(*Si)₂Si(OH), bond to *GeH (a dimer bond)", "note": "Its own record lists a doubt. Its saddle is very loose, or another motion's.", "r²SCAN+rVV10": 0.95, "HSE06-D3(BJ)": 1.01, "rev-vdW-DF2": 0.92, "RPBE": 1.4, "ωB97M-V on a cluster": 0.99}, {"member": "0, (*GeH)(*Si)₂Si(OH), bond to *Si (a back bond)", "note": "Its own record lists a doubt.", "r²SCAN+rVV10": 1.55, "HSE06-D3(BJ)": 1.65, "rev-vdW-DF2": 1.5, "RPBE": 1.86, "ωB97M-V on a cluster": 1.7}, {"member": "1, (*Si)₂Si(OH)₂, bond to *Si (a back bond)", "note": "Its own record lists a doubt.", "r²SCAN+rVV10": 1.46, "HSE06-D3(BJ)": 1.53, "rev-vdW-DF2": 1.49, "RPBE": 1.86, "ωB97M-V on a cluster": 1.5}], "agreement": {"margin": 0.03, "all methods but RPBE and ωB97M-V on a cluster": {"on_each_member's_sign": {"agree": 3, "disagree": 0}, "on_each_pair's_order": {"agree": 2, "disagree": 0, "too_close_to_tell": 1}}, "all methods": {"on_each_member's_sign": {"agree": 3, "disagree": 0}, "on_each_pair's_order": {"agree": 2, "disagree": 0, "too_close_to_tell": 1}}, "HSE06-D3(BJ) against r²SCAN+rVV10": {"on_each_member's_sign": {"agree": 3, "disagree": 0}, "on_each_pair's_order": {"agree": 3, "disagree": 0}, "mean_difference": 0.0767, "mean_absolute_difference_as_percent_of_the_mean_size": 5.8, "mean_absolute_difference_in_changes_between_members_as_percent_of_their_mean_size": 6.7}, "rev-vdW-DF2 against r²SCAN+rVV10": {"on_each_member's_sign": {"agree": 3, "disagree": 0}, "on_each_pair's_order": {"agree": 2, "disagree": 0, "too_close_to_tell": 1}, "mean_difference": -0.0167, "mean_absolute_difference_as_percent_of_the_mean_size": 2.8, "mean_absolute_difference_in_changes_between_members_as_percent_of_their_mean_size": 13.3}, "RPBE against r²SCAN+rVV10": {"on_each_member's_sign": {"agree": 3, "disagree": 0}, "on_each_pair's_order": {"agree": 2, "disagree": 0, "too_close_to_tell": 1}, "mean_difference": 0.387, "mean_absolute_difference_as_percent_of_the_mean_size": 29.3, "mean_absolute_difference_in_changes_between_members_as_percent_of_their_mean_size": 23.3}, "ωB97M-V on a cluster against r²SCAN+rVV10": {"on_each_member's_sign": {"agree": 3, "disagree": 0}, "on_each_pair's_order": {"agree": 3, "disagree": 0}, "mean_difference": 0.0767, "mean_absolute_difference_as_percent_of_the_mean_size": 5.8, "mean_absolute_difference_in_changes_between_members_as_percent_of_their_mean_size": 18.3}}}, {"quantity": "the largest rise on the whole way from the reactants to the products, any desorption included, in eV", "methods_and_checks": ["Plane-wave PAW DFT on slabs in VASP 6.6.1, with no zero-point terms. A learned potential proposed the structures, r²SCAN+rVV10 converged them, and any other method is a single point on those. Where 17 saddles from the same search were set against experiments, mostly for small molecules on silicon and metals, r²SCAN+rVV10's energy from the gas was off by 0.38 eV on average (70% of their mean size), and too low in 16. Against seven measured activation energies of eliminations from silanes, halodisilanes and germanes in the gas, r²SCAN+rVV10 with zero-point terms was off by 0.18 eV on average (8%), and missed our mark on the changes between like reactions (0.28 eV off, or about 100% of their mean size). On those molecules ωB97M-V (7%) and CCSD(T) (5%) met our marks. The highest step of one atom's removal didn't predict the measured activation energies of eight whole etches of Si and SiO₂, and missed our mark. Three of those, all by halogens or their atoms, had a stage for which no path to a stable product was found, and the other five were off by 0.8 eV on average (about 80%). These checks, and any counts of repeated searches, are from calculations in our DFT code, another code. The quickest 26 of 28 steps that were searched afresh in both codes had the same sort of outcome, though in one a search found only a part of the path. Their r²SCAN+rVV10 barriers and other energies differed by a mean 0.018 eV (under 2%), and by at most 0.05 eV but for two reaction energies (0.13 and 0.28 eV), whose searches probably found different products. The other 2 weren't compared. RPBE has no dispersion term, so can put a state that dispersion binds, as it does a large adsorbed molecule, far too high. The methods' agreement is therefore also counted without it. A value “on a cluster” is a hybrid's on the slab, corrected to the named method on a cluster that is cut from it, and so isn't independent of that hybrid's."], "members": [{"member": "0, (*GeH)(*Si)₂Si(OH), bond to *GeH (a dimer bond)", "note": "Its own record lists a doubt. Its saddle is very loose, or another motion's.", "r²SCAN+rVV10": 0.95, "HSE06-D3(BJ)": 1.01, "rev-vdW-DF2": 0.92, "RPBE": 1.4, "ωB97M-V on a cluster": 0.99}, {"member": "0, (*GeH)(*Si)₂Si(OH), bond to *Si (a back bond)", "note": "Its own record lists a doubt.", "r²SCAN+rVV10": 1.55, "HSE06-D3(BJ)": 1.65, "rev-vdW-DF2": 1.5, "RPBE": 1.86, "ωB97M-V on a cluster": 1.7}, {"member": "1, (*Si)₂Si(OH)₂, bond to *Si (a back bond)", "note": "Its own record lists a doubt.", "r²SCAN+rVV10": 1.46, "HSE06-D3(BJ)": 1.53, "rev-vdW-DF2": 1.49, "RPBE": 1.86, "ωB97M-V on a cluster": 1.5}], "agreement": {"margin": 0.03, "all methods but RPBE and ωB97M-V on a cluster": {"on_each_member's_sign": {"agree": 3, "disagree": 0}, "on_each_pair's_order": {"agree": 2, "disagree": 0, "too_close_to_tell": 1}}, "all methods": {"on_each_member's_sign": {"agree": 3, "disagree": 0}, "on_each_pair's_order": {"agree": 2, "disagree": 0, "too_close_to_tell": 1}}, "HSE06-D3(BJ) against r²SCAN+rVV10": {"on_each_member's_sign": {"agree": 3, "disagree": 0}, "on_each_pair's_order": {"agree": 3, "disagree": 0}, "mean_difference": 0.0767, "mean_absolute_difference_as_percent_of_the_mean_size": 5.8, "mean_absolute_difference_in_changes_between_members_as_percent_of_their_mean_size": 6.7}, "rev-vdW-DF2 against r²SCAN+rVV10": {"on_each_member's_sign": {"agree": 3, "disagree": 0}, "on_each_pair's_order": {"agree": 2, "disagree": 0, "too_close_to_tell": 1}, "mean_difference": -0.0167, "mean_absolute_difference_as_percent_of_the_mean_size": 2.8, "mean_absolute_difference_in_changes_between_members_as_percent_of_their_mean_size": 13.3}, "RPBE against r²SCAN+rVV10": {"on_each_member's_sign": {"agree": 3, "disagree": 0}, "on_each_pair's_order": {"agree": 2, "disagree": 0, "too_close_to_tell": 1}, "mean_difference": 0.387, "mean_absolute_difference_as_percent_of_the_mean_size": 29.3, "mean_absolute_difference_in_changes_between_members_as_percent_of_their_mean_size": 23.3}, "ωB97M-V on a cluster against r²SCAN+rVV10": {"on_each_member's_sign": {"agree": 3, "disagree": 0}, "on_each_pair's_order": {"agree": 3, "disagree": 0}, "mean_difference": 0.0767, "mean_absolute_difference_as_percent_of_the_mean_size": 5.8, "mean_absolute_difference_in_changes_between_members_as_percent_of_their_mean_size": 18.3}}}, {"quantity": "the saddle's energy from the gas, in eV", "methods_and_checks": ["Plane-wave PAW DFT on slabs in VASP 6.6.1, with no zero-point terms. A learned potential proposed the structures, r²SCAN+rVV10 converged them, and any other method is a single point on those. Where 17 saddles from the same search were set against experiments, mostly for small molecules on silicon and metals, r²SCAN+rVV10's energy from the gas was off by 0.38 eV on average (70% of their mean size), and too low in 16. Against seven measured activation energies of eliminations from silanes, halodisilanes and germanes in the gas, r²SCAN+rVV10 with zero-point terms was off by 0.18 eV on average (8%), and missed our mark on the changes between like reactions (0.28 eV off, or about 100% of their mean size). On those molecules ωB97M-V (7%) and CCSD(T) (5%) met our marks. The highest step of one atom's removal didn't predict the measured activation energies of eight whole etches of Si and SiO₂, and missed our mark. Three of those, all by halogens or their atoms, had a stage for which no path to a stable product was found, and the other five were off by 0.8 eV on average (about 80%). These checks, and any counts of repeated searches, are from calculations in our DFT code, another code. The quickest 26 of 28 steps that were searched afresh in both codes had the same sort of outcome, though in one a search found only a part of the path. Their r²SCAN+rVV10 barriers and other energies differed by a mean 0.018 eV (under 2%), and by at most 0.05 eV but for two reaction energies (0.13 and 0.28 eV), whose searches probably found different products. The other 2 weren't compared. RPBE has no dispersion term, so can put a state that dispersion binds, as it does a large adsorbed molecule, far too high. The methods' agreement is therefore also counted without it. A value “on a cluster” is a hybrid's on the slab, corrected to the named method on a cluster that is cut from it, and so isn't independent of that hybrid's."], "members": [{"member": "0, (*GeH)(*Si)₂Si(OH), bond to *GeH (a dimer bond)", "note": "Its own record lists a doubt. Its saddle is very loose, or another motion's.", "r²SCAN+rVV10": 0.03, "HSE06-D3(BJ)": 0.18, "rev-vdW-DF2": 0.08, "RPBE": 1.04, "ωB97M-V on a cluster": 0.18}, {"member": "0, (*GeH)(*Si)₂Si(OH), bond to *Si (a back bond)", "note": "Its own record lists a doubt.", "r²SCAN+rVV10": 0.56, "HSE06-D3(BJ)": 0.75, "rev-vdW-DF2": 0.6, "RPBE": 1.58, "ωB97M-V on a cluster": 0.82}, {"member": "1, (*Si)₂Si(OH)₂, bond to *Si (a back bond)", "note": "Its own record lists a doubt.", "r²SCAN+rVV10": 0.35, "HSE06-D3(BJ)": 0.49, "rev-vdW-DF2": 0.44, "RPBE": 1.41, "ωB97M-V on a cluster": 0.5}], "agreement": {"margin": 0.03, "all methods but RPBE and ωB97M-V on a cluster": {"on_each_member's_sign": {"agree": 2, "disagree": 0, "too_close_to_tell": 1}, "on_each_pair's_order": {"agree": 3, "disagree": 0}}, "all methods": {"on_each_member's_sign": {"agree": 2, "disagree": 0, "too_close_to_tell": 1}, "on_each_pair's_order": {"agree": 3, "disagree": 0}}, "HSE06-D3(BJ) against r²SCAN+rVV10": {"on_each_member's_sign": {"agree": 2, "disagree": 0, "too_close_to_tell": 1}, "on_each_pair's_order": {"agree": 3, "disagree": 0}, "mean_difference": 0.16, "mean_absolute_difference_as_percent_of_the_mean_size": 51.1, "mean_absolute_difference_in_changes_between_members_as_percent_of_their_mean_size": 9.4}, "rev-vdW-DF2 against r²SCAN+rVV10": {"on_each_member's_sign": {"agree": 2, "disagree": 0, "too_close_to_tell": 1}, "on_each_pair's_order": {"agree": 3, "disagree": 0}, "mean_difference": 0.06, "mean_absolute_difference_as_percent_of_the_mean_size": 19.1, "mean_absolute_difference_in_changes_between_members_as_percent_of_their_mean_size": 9.4}, "RPBE against r²SCAN+rVV10": {"on_each_member's_sign": {"agree": 2, "disagree": 0, "too_close_to_tell": 1}, "on_each_pair's_order": {"agree": 3, "disagree": 0}, "mean_difference": 1.03, "mean_absolute_difference_as_percent_of_the_mean_size": 328.7, "mean_absolute_difference_in_changes_between_members_as_percent_of_their_mean_size": 9.4}, "ωB97M-V on a cluster against r²SCAN+rVV10": {"on_each_member's_sign": {"agree": 2, "disagree": 0, "too_close_to_tell": 1}, "on_each_pair's_order": {"agree": 3, "disagree": 0}, "mean_difference": 0.187, "mean_absolute_difference_as_percent_of_the_mean_size": 59.6, "mean_absolute_difference_in_changes_between_members_as_percent_of_their_mean_size": 20.8}}}, {"quantity": "the adsorption energy, in eV", "methods_and_checks": ["Plane-wave PAW DFT on slabs in VASP 6.6.1, with no zero-point terms. A learned potential proposed the structures, r²SCAN+rVV10 converged them, and any other method is a single point on those. Where 17 saddles from the same search were set against experiments, mostly for small molecules on silicon and metals, r²SCAN+rVV10's energy from the gas was off by 0.38 eV on average (70% of their mean size), and too low in 16. Against seven measured activation energies of eliminations from silanes, halodisilanes and germanes in the gas, r²SCAN+rVV10 with zero-point terms was off by 0.18 eV on average (8%), and missed our mark on the changes between like reactions (0.28 eV off, or about 100% of their mean size). On those molecules ωB97M-V (7%) and CCSD(T) (5%) met our marks. The highest step of one atom's removal didn't predict the measured activation energies of eight whole etches of Si and SiO₂, and missed our mark. Three of those, all by halogens or their atoms, had a stage for which no path to a stable product was found, and the other five were off by 0.8 eV on average (about 80%). These checks, and any counts of repeated searches, are from calculations in our DFT code, another code. The quickest 26 of 28 steps that were searched afresh in both codes had the same sort of outcome, though in one a search found only a part of the path. Their r²SCAN+rVV10 barriers and other energies differed by a mean 0.018 eV (under 2%), and by at most 0.05 eV but for two reaction energies (0.13 and 0.28 eV), whose searches probably found different products. The other 2 weren't compared. RPBE has no dispersion term, so can put a state that dispersion binds, as it does a large adsorbed molecule, far too high. The methods' agreement is therefore also counted without it. A value “on a cluster” is a hybrid's on the slab, corrected to the named method on a cluster that is cut from it, and so isn't independent of that hybrid's."], "members": [{"member": "0, (*GeH)(*Si)₂Si(OH), bond to *GeH (a dimer bond)", "note": "Its own record lists a doubt.", "r²SCAN+rVV10": -0.92, "HSE06-D3(BJ)": -0.83, "rev-vdW-DF2": -0.84, "RPBE": -0.36, "ωB97M-V on a cluster": -0.81}, {"member": "0, (*GeH)(*Si)₂Si(OH), bond to *Si (a back bond)", "note": "Its own record lists a doubt.", "r²SCAN+rVV10": -1.0, "HSE06-D3(BJ)": -0.9, "rev-vdW-DF2": -0.9, "RPBE": -0.28, "ωB97M-V on a cluster": -0.88}, {"member": "1, (*Si)₂Si(OH)₂, bond to *Si (a back bond)", "note": "Its own record lists a doubt.", "r²SCAN+rVV10": -1.11, "HSE06-D3(BJ)": -1.04, "rev-vdW-DF2": -1.05, "RPBE": -0.45, "ωB97M-V on a cluster": -1.0}], "agreement": {"margin": 0.03, "all methods but RPBE and ωB97M-V on a cluster": {"on_each_member's_sign": {"agree": 3, "disagree": 0}, "on_each_pair's_order": {"agree": 3, "disagree": 0}}, "all methods": {"on_each_member's_sign": {"agree": 3, "disagree": 0}, "on_each_pair's_order": {"agree": 2, "disagree": 1}}, "HSE06-D3(BJ) against r²SCAN+rVV10": {"on_each_member's_sign": {"agree": 3, "disagree": 0}, "on_each_pair's_order": {"agree": 3, "disagree": 0}, "mean_difference": 0.0867, "mean_absolute_difference_as_percent_of_the_mean_size": 8.6, "mean_absolute_difference_in_changes_between_members_as_percent_of_their_mean_size": 15.8}, "rev-vdW-DF2 against r²SCAN+rVV10": {"on_each_member's_sign": {"agree": 3, "disagree": 0}, "on_each_pair's_order": {"agree": 3, "disagree": 0}, "mean_difference": 0.08, "mean_absolute_difference_as_percent_of_the_mean_size": 7.9, "mean_absolute_difference_in_changes_between_members_as_percent_of_their_mean_size": 21.1}, "RPBE against r²SCAN+rVV10": {"on_each_member's_sign": {"agree": 3, "disagree": 0}, "on_each_pair's_order": {"agree": 2, "disagree": 1}, "mean_difference": 0.647, "mean_absolute_difference_as_percent_of_the_mean_size": 64.0, "mean_absolute_difference_in_changes_between_members_as_percent_of_their_mean_size": 84.2}, "ωB97M-V on a cluster against r²SCAN+rVV10": {"on_each_member's_sign": {"agree": 3, "disagree": 0}, "on_each_pair's_order": {"agree": 3, "disagree": 0}, "mean_difference": 0.113, "mean_absolute_difference_as_percent_of_the_mean_size": 11.2, "mean_absolute_difference_in_changes_between_members_as_percent_of_their_mean_size": 5.3}}}, {"quantity": "the reaction energy, in eV", "methods_and_checks": ["Plane-wave PAW DFT on slabs in VASP 6.6.1, with no zero-point terms. A learned potential proposed the structures, r²SCAN+rVV10 converged them, and any other method is a single point on those. Where 17 saddles from the same search were set against experiments, mostly for small molecules on silicon and metals, r²SCAN+rVV10's energy from the gas was off by 0.38 eV on average (70% of their mean size), and too low in 16. Against seven measured activation energies of eliminations from silanes, halodisilanes and germanes in the gas, r²SCAN+rVV10 with zero-point terms was off by 0.18 eV on average (8%), and missed our mark on the changes between like reactions (0.28 eV off, or about 100% of their mean size). On those molecules ωB97M-V (7%) and CCSD(T) (5%) met our marks. The highest step of one atom's removal didn't predict the measured activation energies of eight whole etches of Si and SiO₂, and missed our mark. Three of those, all by halogens or their atoms, had a stage for which no path to a stable product was found, and the other five were off by 0.8 eV on average (about 80%). These checks, and any counts of repeated searches, are from calculations in our DFT code, another code. The quickest 26 of 28 steps that were searched afresh in both codes had the same sort of outcome, though in one a search found only a part of the path. Their r²SCAN+rVV10 barriers and other energies differed by a mean 0.018 eV (under 2%), and by at most 0.05 eV but for two reaction energies (0.13 and 0.28 eV), whose searches probably found different products. The other 2 weren't compared. RPBE has no dispersion term, so can put a state that dispersion binds, as it does a large adsorbed molecule, far too high. The methods' agreement is therefore also counted without it. A value “on a cluster” is a hybrid's on the slab, corrected to the named method on a cluster that is cut from it, and so isn't independent of that hybrid's."], "members": [{"member": "0, (*GeH)(*Si)₂Si(OH), bond to *GeH (a dimer bond)", "note": "Its own record lists a doubt.", "r²SCAN+rVV10": -1.03, "HSE06-D3(BJ)": -0.89, "rev-vdW-DF2": -0.89, "RPBE": -0.34, "ωB97M-V on a cluster": -1.06}, {"member": "0, (*GeH)(*Si)₂Si(OH), bond to *Si (a back bond)", "note": "Its own record lists a doubt.", "r²SCAN+rVV10": -0.5, "HSE06-D3(BJ)": -0.31, "rev-vdW-DF2": -0.39, "RPBE": 0.06, "ωB97M-V on a cluster": -0.51}, {"member": "1, (*Si)₂Si(OH)₂, bond to *Si (a back bond)", "note": "Its own record lists a doubt. It's to the lowest product found, which is at another bond or site than the path. The path's own is -0.87 eV in r²SCAN+rVV10.", "r²SCAN+rVV10": -0.94, "HSE06-D3(BJ)": -0.77, "rev-vdW-DF2": -0.8, "RPBE": -0.38}], "agreement": {"margin": 0.03, "all methods but RPBE and ωB97M-V on a cluster": {"on_each_member's_sign": {"agree": 3, "disagree": 0}, "on_each_pair's_order": {"agree": 3, "disagree": 0}}, "all methods": {"on_each_member's_sign": {"agree": 2, "disagree": 1}, "on_each_pair's_order": {"agree": 2, "disagree": 1}}, "HSE06-D3(BJ) against r²SCAN+rVV10": {"on_each_member's_sign": {"agree": 3, "disagree": 0}, "on_each_pair's_order": {"agree": 3, "disagree": 0}, "mean_difference": 0.167, "mean_absolute_difference_as_percent_of_the_mean_size": 20.2, "mean_absolute_difference_in_changes_between_members_as_percent_of_their_mean_size": 9.4}, "rev-vdW-DF2 against r²SCAN+rVV10": {"on_each_member's_sign": {"agree": 3, "disagree": 0}, "on_each_pair's_order": {"agree": 3, "disagree": 0}, "mean_difference": 0.13, "mean_absolute_difference_as_percent_of_the_mean_size": 15.8, "mean_absolute_difference_in_changes_between_members_as_percent_of_their_mean_size": 5.7}, "RPBE against r²SCAN+rVV10": {"on_each_member's_sign": {"agree": 2, "disagree": 1}, "on_each_pair's_order": {"agree": 2, "disagree": 1}, "mean_difference": 0.603, "mean_absolute_difference_as_percent_of_the_mean_size": 73.3, "mean_absolute_difference_in_changes_between_members_as_percent_of_their_mean_size": 24.5}, "ωB97M-V on a cluster against r²SCAN+rVV10": {"on_each_member's_sign": {"agree": 2, "disagree": 0}, "on_each_pair's_order": {"agree": 1, "disagree": 0}, "mean_difference": -0.02, "mean_absolute_difference_as_percent_of_the_mean_size": 2.6, "mean_absolute_difference_in_changes_between_members_as_percent_of_their_mean_size": 3.8}}}]}